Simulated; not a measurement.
{"formula": "Mn2FeAl", "space_group": "P4mm", "property": "orbital make-up of the electronic states", "method": {"name": "r²SCAN, with Löwdin's projections of the states", "program": "our DFT code", "known_error": "In our tests on 61 crystals, our DFT code and VASP agreed within 0.05 eV on a centre and 1 point on a share nine times in ten, but another choice of orbitals often changes a share by 10 to 60% of itself, and typically moves a centre by 0.1 eV, or by 0.3 for an early metal's d and 0.7 for a metal's p."}, "notes": ["Our DFT code projects the states on free atoms' orbitals, made orthogonal by Löwdin's method, and our own script averages over energy, so counts and shares are approximate.", "A shell's centre is the mean energy of the middle 80% of its filled states, over all its element's atoms, and its marks are the means around their 10% and 90% points. Its count includes its share of the bonds, so a formally empty shell has one too.", "Energies are from the Fermi level, and states are counted down to −12 eV, or −17 for Al 3p. A shell may have gaps between its marks, so its centre is a mean and needn't be a level. Weight in a distant band can pull a mark far out, and the centre too.", "Densities of states are of both spins, and are converged to about 5%, except beside narrow peaks and in dips. Those at the Fermi level are averaged over about 0.1 eV, so beside a steep edge they take in its tail.", "The rest of the states lies in shells that aren't named, such as most elements' outer s, or in no orbital, as between the atoms. Most metals' empty p shells aren't projected on, so their neighbours' counts and shares take in part of that weight.", "The remaining notes are on the crystal's structure and ground state.", "r²SCAN puts the magnetic metals Cr, Fe and Co too low in energy beside many of their compounds, so one that has been made can seem unstable, most of all where that element is among its competing phases.", "r²SCAN can give a metal moments that are too large, or that the real one lacks, and can choose the wrong order.", "r²SCAN's large moments on Mn made several metals' volumes over 5% too large in our tests."], "values": {"filled_shells": {"Mn 3d": {"electrons_per_atom": 5.7, "centre_eV": -2.7, "lower_mark_eV": -4.3, "upper_mark_eV": -0.9}, "Fe 3d": {"electrons_per_atom": 6.8, "centre_eV": -2.7, "lower_mark_eV": -4.5, "upper_mark_eV": -0.8}, "Al 3p": {"electrons_per_atom": 2.6, "centre_eV": -3.88, "lower_mark_eV": -7.7, "upper_mark_eV": -0.9}}, "states_at_the_fermi_level_per_eV_per_atom": 0.47, "mean_states_per_eV_per_atom_in_ranges_from_the_fermi_level": {"−1.5 to 0 eV": 0.74, "−0.3 to 0 eV": 0.4, "0 to 0.3 eV": 0.52, "0 to 1.5 eV": 0.82}, "shares_at_the_fermi_level_percent": {"Mn 3d": 57, "Fe 3d": 21, "Al 3p": 6, "the rest": 17}, "states_at_the_fermi_level_per_eV_per_atom_of_its_element": {"Mn 3d": 0.53, "Fe 3d": 0.38, "Al 3p": 0.11}}, "structure": {"cell": {"a": 2.711, "c": 7.301}, "sites": [["Mn", "1a", 0, 0, 0], ["Mn", "1b", 0.5, 0.5, 0.2546], ["Fe", "1a", 0, 0, 0.5091], ["Al", "1b", 0.5, 0.5, 0.7524]], "relaxed_in": "r²SCAN", "starting_structure": "a calculated one from the Alexandria database"}, "ground_state": {"method": "r²SCAN", "program": "our DFT code", "energy_above_hull_meV_per_atom": 76, "magnetic_order": "ferrimagnetic"}, "notes_on_the_results": {"notes": ["Within 1.5 eV of the Fermi level the density of states, per eV and atom and averaged over about 0.1 eV, is highest (1.10) at +1.25 eV. Within 1.5 eV of the Fermi level it is lowest (0.36) at −0.15 eV.", "The remaining notes are on the crystal's structure and ground state.", "Another structure of this formula, one built by analogy with a form of Co₂FeAl, in space group Fm-3m, lies 18 meV per atom below the crystal."]}, "run_times": {"this_property": ["Our DFT code, r²SCAN single point with density of states (4 atoms, 845 k-points, 5,184-point k-mesh for the density of states, spin-polarised): 80 s on 4 vCPUs (AMD EPYC)."]}}